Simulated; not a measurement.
{"formula": "Gd3NiSi2", "space_group": "Pnma", "property": "electric field gradients and quadrupole couplings", "method": {"name": "r²SCAN", "program": "our DFT code", "known_error": "In our tests on 74 crystals, none a known magnet or with a U, 83 quadrupole couplings lay typically 10% from the measured ones, but small ones can be far off, and in four salts with nearly degenerate d orbitals Fe's Mössbauer splittings were mostly 1.6 to 3 times too large."}, "notes": ["The gradients are for atoms at rest. Vzz is the tensor's principal value of largest size. A coupling is the size of eQVzz/h, for the isotope's tabulated quadrupole moment Q (Stone, IAEA, INDC(NDS)-0833, 2021). A site's number counts its element's sites in the structure's order.", "Spin–orbit coupling is left out, which can move the gradients at and beside Gd. In our tests it moved some heavy elements' by next to nothing, and Bi's in Bi₂Se₃ by over half.", "The gradient at Ni is less sure than the known error says. In our repeats of gradients over 0.3 × 10²¹ V/m² that passed our other checks, our DFT code's and VASP's sizes differed by over a quarter at 17 of 48 sites of Ni and 12 of 44 of Ir, against 4% of all others.", "The gradient at Gd1, Gd2 and Gd3 is less sure than the known error says: in our tests on three metals, Gd's was 0.4 to 1.6 times the measured one.", "The gradients are those of the magnetic state, whose order, uneven filling of the orbitals or slight distortion can give a site a gradient or an asymmetry that the structure's symmetry forbids. Where it makes a site's atoms differ, the largest is given. An NQR line leaves out the hyperfine field of that order, which would split it.", "The remaining notes are on the crystal's structure and ground state.", "r²SCAN can choose the wrong magnetic order in a metal."], "caution": "Some of these results are doubtful; see the notes after them.", "values": {"sites": {"Gd1": {"Vzz_1e21_V_per_m2": 7.13, "asymmetry": 0.9, "Vzz_axis": "towards a neighbouring Si", "isotope": "155Gd", "quadrupole_coupling_size_MHz": 219, "highest_NQR_line_MHz": 124}, "Gd2": {"Vzz_1e21_V_per_m2": -11.3, "asymmetry": 0.7, "Vzz_axis": "towards a neighbouring Si", "isotope": "155Gd", "quadrupole_coupling_size_MHz": 346, "highest_NQR_line_MHz": 187}, "Gd3": {"Vzz_1e21_V_per_m2": 13.5, "asymmetry": 0.46, "Vzz_axis": "at 71° to its shortest bond (to Ni)", "isotope": "155Gd", "quadrupole_coupling_size_MHz": 413, "highest_NQR_line_MHz": 214}, "Ni": {"Vzz_1e21_V_per_m2": 7.83, "asymmetry": 0.28, "isotope": "61Ni", "quadrupole_coupling_size_MHz": 30.7, "highest_NQR_line_MHz": 15.5}, "Si1": {"Vzz_1e21_V_per_m2": 1.43, "asymmetry": 0.32}, "Si2": {"Vzz_1e21_V_per_m2": 1.01, "asymmetry": 0.55}}}, "structure": {"cell": {"a": 11.446, "b": 4.1, "c": 11.454}, "sites": [["Gd", "4c", 0.0582, 0.25, 0.1243], ["Gd", "4c", 0.2116, 0.25, 0.8028], ["Gd", "4c", 0.3825, 0.25, 0.0587], ["Ni", "4c", 0.1297, 0.25, 0.3668], ["Si", "4c", 0.3007, 0.25, 0.4919], ["Si", "4c", 0.4708, 0.25, 0.8146]], "relaxed_in": "r²SCAN", "starting_structure": "a measured one from the Crystallography Open Database"}, "ground_state": {"method": "r²SCAN", "program": "our DFT code", "energy_above_hull_meV_per_atom": 0, "magnetic_order": "ferromagnetic"}, "notes_on_the_results": {"notes": ["At Ni, Si1 and Si2, a coarser mesh of k-points may change the gradient by up to a quarter, or by 0.04 × 10²¹ V/m² where it is small.", "Where the asymmetry is near 1, Vzz's sign and axis say little."]}, "run_times": {"this_property": ["Our DFT code, r²SCAN single point with electric field gradients, 2 runs (24 atoms, spin-polarised): 99 s (162 k-points) and 4.1 min (352 k-points) on 16 vCPUs (AMD EPYC)."]}}